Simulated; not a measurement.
{"formula": "ZnNiO(AsO4)", "space_group": "Pnma", "property": "electric field gradients and quadrupole couplings", "method": {"name": "r²SCAN+U (U = 2.4 eV on Ni)", "program": "our DFT code", "known_error": "In our tests on 74 crystals, none a known magnet or with a U, 83 quadrupole couplings lay typically 10% from the measured ones, but small ones can be far off, and in four salts with nearly degenerate d orbitals Fe's Mössbauer splittings were mostly 1.6 to 3 times too large."}, "notes": ["The gradients are for atoms at rest. Vzz is the tensor's principal value of largest size. A coupling is the size of eQVzz/h, for the isotope's tabulated quadrupole moment Q (Stone, IAEA, INDC(NDS)-0833, 2021). A site's number counts its element's sites in the structure's order.", "The gradient at Ni is less sure than the known error says. In our repeats of gradients over 0.3 × 10²¹ V/m² that passed our other checks, our DFT code's and VASP's sizes differed by over a quarter at 17 of 48 sites of Ni and 12 of 44 of Ir, against 4% of all others.", "The gradients are those of the magnetic state, whose order, uneven filling of the orbitals or slight distortion can give a site a gradient or an asymmetry that the structure's symmetry forbids. Where it makes a site's atoms differ, the largest is given. An NQR line leaves out the hyperfine field of that order, which would split it.", "The remaining notes are on the crystal's structure and ground state.", "In our tests on oxides, the gap in r²SCAN with a U missed measured ones by 0.5 eV on average, and was about as often too wide as too narrow.", "r²SCAN+U can choose the wrong magnetic order, or give one to a crystal that really has none."], "caution": "The crystal's structure or ground state is in some doubt; see the notes after the results.", "values": {"sites": {"Zn": {"Vzz_1e21_V_per_m2": -10.1, "asymmetry": 0.32, "isotope": "67Zn", "quadrupole_coupling_size_MHz": 29.9, "highest_NQR_line_MHz": 8.8}, "Ni": {"Vzz_1e21_V_per_m2": 2.59, "asymmetry": 0.54, "isotope": "61Ni", "quadrupole_coupling_size_MHz": 10.1, "highest_NQR_line_MHz": 5.31}, "As": {"Vzz_1e21_V_per_m2": -2.67, "asymmetry": 0.13, "Vzz_axis": "towards a neighbouring O", "isotope": "75As", "quadrupole_coupling_size_MHz": 20.1, "highest_NQR_line_MHz": 10.1}, "O1": {"Vzz_1e21_V_per_m2": 13.7, "asymmetry": 0.38, "isotope": "17O", "quadrupole_coupling_size_MHz": 8.49, "highest_NQR_line_MHz": 2.48}, "O2": {"Vzz_1e21_V_per_m2": 13.1, "asymmetry": 0.68, "isotope": "17O", "quadrupole_coupling_size_MHz": 8.09, "highest_NQR_line_MHz": 2.26}, "O3": {"Vzz_1e21_V_per_m2": -9.48, "asymmetry": 0.43, "isotope": "17O", "quadrupole_coupling_size_MHz": 5.87, "highest_NQR_line_MHz": 1.7}, "O4": {"Vzz_1e21_V_per_m2": 12.1, "asymmetry": 0.51, "isotope": "17O", "quadrupole_coupling_size_MHz": 7.51, "highest_NQR_line_MHz": 2.15}}}, "structure": {"cell": {"a": 7.807, "b": 5.951, "c": 8.08}, "sites": [["Zn", "4c", 0.0076, 0.25, 0.3102], ["Ni", "4a", 0, 0, 0], ["As", "4c", 0.3446, 0.25, 0.8202], ["O", "4c", 0.0028, 0.25, 0.5405], ["O", "4c", 0.1474, 0.25, 0.9057], ["O", "4c", 0.3924, 0.25, 0.4049], ["O", "8d", 0.1412, 0.5118, 0.2042]], "relaxed_in": "r²SCAN+U (U = 2.4 eV on Ni)", "starting_structure": "a calculated one from the Materials Project"}, "ground_state": {"method": "r²SCAN+U", "program": "our DFT code", "energy_above_hull_meV_per_atom": 77, "magnetic_order": "ferromagnetic"}, "notes_on_the_results": {"notes": ["Among the atoms of As, Vzz lies along 2 different directions.", "By Löwdin's projections, As's p orbital along the axis of Vzz holds 0.65 electrons, and the two across it 0.66 each on average. These counts move charge from anions to cations, so they compare only between sites with like neighbours, and to about 0.03 electron. In our tests an imbalance of under 0.2 electron followed the gradient poorly.", "The remaining notes are on the crystal's structure and ground state.", "The crystal's relaxation began in space group P2_12_12_1 with 32 atoms in the primitive cell, and ended within 0.03 Å of the higher symmetry of space group Pnma.", "The gap depends on the magnetic order: on the k-points of the final runs in r²SCAN+U, an order with opposed spins at +2.0 meV per Ni has a gap about 0.5 eV wider than the given order's.", "The electrons with a U may settle in several states, and this is the lowest that a search found in this cell."]}, "run_times": {"this_property": ["Our DFT code, r²SCAN+U single point with electric field gradients (32 atoms, 128 k-points, spin-polarised): 2.7 min on 16 vCPUs (Intel Xeon).", "Our DFT code, r²SCAN+U single point (32 atoms, 128 k-points, spin-polarised): 4.1 min on 16 vCPUs (Intel Xeon).", "Together these used 1.8 vCPU-hours."]}}